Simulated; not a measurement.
{"formula": "Hg2BeTe3", "space_group": "Cmc2_1", "property": "point defect", "of": {"defect": "La on Hg's site"}, "method": {"name": "HSE06 supercell at one k-point, with the atoms held where r²SCAN+rVV10 left them after a search in PBEsol, and corrected for its size", "program": "VASP 6.6.1, with our DFT code for the band gap and the permittivities, and pydefect 0.10.1 for the correction", "known_error": "Twenty donors' levels were 0.13 eV from measured ones on average, but the eight deeper than 0.1 eV were 0.3 off and the worst 1.2."}, "notes": ["Charges from +1 to −1 were calculated, in a supercell of 48 atoms whose images lie 10.5 Å apart. There, at one mean-value k-point, away from Γ, VASP relaxed ten defect structures with PBEsol, and then, with r²SCAN+rVV10, the best at each charge that the defect held. A relaxation stops, often at its first step in the second functional, once it is predicted to gain under 4 meV more in the first or 8 meV in the second, and that gain is counted. One that runs out of steps may have up to 50 meV left. The size correction (after Kumagai and Oba) uses a static permittivity of 15.8 to 15.9 by axis.", "Where La has a partly filled d or f shell, its levels are less sure, since its structures and spins come from semilocal functionals, and a hybrid too can misplace such a shell.", "The remaining notes are on the crystal's structure and ground state.", "Without spin–orbit coupling, a narrow gap in r²SCAN+rVV10 of a compound of Sb, Te, Hg or Tl can be too wide as well as too narrow.", "With spin–orbit coupling a gap in r²SCAN+rVV10 is usually too narrow, so it needn't be nearer the real one than the gap without."], "caution": "Some of these results are doubtful; see the notes after them.", "structure": {"cell": {"a": 13.102, "b": 7.596, "c": 7.195}, "sites": [["Hg", "8b", 0.1584, 0.1696, 0], ["Be", "4a", 0, 0.3459, 0.494], ["Te", "4a", 0, 0.3686, 0.8377], ["Te", "8b", 0.1506, 0.1866, 0.391]], "relaxed_in": "r²SCAN+rVV10", "starting_structure": "a calculated one from the Open Quantum Materials Database"}, "values": {"host_band_gap_eV": 1.22, "stable_charges": null, "transition_levels": [{"charges": "+1/-1", "above_valence_band_eV": null, "below_conduction_band_eV": null}]}, "ground_state": {"method": "r²SCAN+rVV10", "program": "our DFT code", "energy_above_hull_meV_per_atom": 13, "magnetic_order": "none"}, "notes_on_the_results": {"notes": ["VASP then ran HSE06 on two of the defect's structures and on the perfect cell, with the atoms held. Those are the states that were stable in r²SCAN or might become so, with any other spin that lay lowest in PBEsol but that neither of the two could hold, and the hybrid hasn't tested any other charge. The valence-band top is the perfect cell's highest level, moved by r²SCAN's step from its k-point to the true top, and the gap of 1.2 eV is HSE06's by our DFT code. These values leave out spin–orbit coupling, which narrows the ground state's gap by 0.25 eV.", "As the Fermi level rises through the gap, the defect's charge seems to go from +1 to −1. (+1/−1) isn't settled: at a charge of 0, the search for a trapped electron found only one that has at most a quarter of its orbital on any one atom, and whose depth this method can't give. Whatever that state's energy, the charges +1 and −1 cross 1.15 eV above the valence-band top and 0.07 eV below the conduction-band bottom, so the donor level is at least that deep. The charge of −1 may not be stable at all, since the state at a charge of 0 may lie lower.", "Counting from the valence-band top, the study from r²SCAN+rVV10's energies, in the same gap, has (+1/−1) unsettled at 1.05 eV.", "At a charge of +1, it has 6 Te at 3.01 to 3.40 Å, 2 Be at 3.20 to 3.60 Å and 2 Hg at 3.36 to 3.63 Å, where Hg had 4 Te at 2.82 Å (of which 1 Te is now 4.48 Å away), and lies 2.1 Å off the site. At a charge of −1, it has 1 Hg at 3.02 Å, 5 Te at 3.12 to 3.26 Å and 2 Be at 3.42 to 3.68 Å, where Hg had 4 Te at 2.82 Å (of which 1 Te is now 4.51 Å away), and lies 2.2 Å off the site, and one Hg atom has moved 0.8 Å away from the defect's site.", "At a charge of +1 and −1 it has moved so far that it is really an interstitial beside a vacancy. This La has its usual valence at a charge of +1, so at −1 the last electrons may be trapped on the host's atoms beside it. Only the nearest neighbours are listed, so longer bonds may be left out."]}, "run_times": {"this_property": ["Our DFT code, r²SCAN single point, 2 runs (12 atoms): 13 s (36 k-points) and 36 s (120 k-points) on 4 vCPUs (AMD EPYC).", "Our DFT code, r²SCAN single point with band energies (12 atoms, 72 k-points, bands at 76 k-points): 22 s on 16 vCPUs (Intel Xeon).", "Our DFT code, r²SCAN single point with band energies, 2 runs (12 atoms, bands at 4 k-points): 16 s (64 k-points) and 22 s (72 k-points) on 4 vCPUs.", "Our DFT code, HSE06 single point with band energies (12 atoms, 48 k-points, bands at 1 k-point): 4.3 min on 16 vCPUs (AMD EPYC).", "Our DFT code, r²SCAN DFPT Γ-point phonons, permittivity and Born charges with their ground state (12 atoms, 72 k-points, further k-points of its own for the field's response): 1.9 min on 16 vCPUs (AMD EPYC).", "pydefect, finite-size charge corrections, 14 runs: 2 to 5 s each on 4 vCPUs (AMD EPYC), summing to 35 s.", "Its runs, timed or not, include those on the perfect crystal, and the semilocal search for the defect's structures."]}}